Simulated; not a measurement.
{"formula": "Mg2AgIn", "space_group": "I4/mmm", "property": "relaxed structure and formation energy", "method": {"name": "r²SCAN", "program": "dft", "known_error": "On alloys and other crystals with few anions or none in our tests, it missed measured formation enthalpies by 0.05 eV per atom and volumes by 1.5% on average. Its competing phases and elements may have used any of our builds. Put on one zero, their energies agreed within 0.13 meV per atom in nine of ten, but about one magnetic run in fifty ended in another state."}, "notes": ["A learned potential took the relaxation's first steps, and DFT finished it. No distortion of lower symmetry was looked for, except any that an order of spins or orbitals brings, so the crystal may be unstable against one.", "The hull is built from a list of measured and predicted phases of these elements, in the same method. Most of those were relaxed by a learned potential and then loosely by DFT, which in a few left the potential's cell as it was.", "In our tests the cohesive energies of 22 transition metals missed by 0.4 eV per atom on average, and a compound carries its elements' errors in proportion.", "The states at the Fermi level are averaged over about 0.1 eV.", "The formation energy is relative to hcp Mg, fcc Ag and tetragonal In."], "values": {"formation_energy_eV_per_atom": -0.137, "energy_above_hull_meV_per_atom": 36, "cohesive_energy_eV_per_atom": 2.31, "band_gap_eV": 0.0, "states_at_fermi_level_per_eV_per_atom": 0.33, "unenhanced_sommerfeld_coefficient_mJ_per_K2_per_mol_of_atoms": 0.79, "density_g_per_cm3": 5.57, "volume_Å3_per_atom": 20.21, "magnetic_order": "none", "dimensions_of_bonding": 3, "is_polar": false, "nearest_neighbours_Å": {"Mg–Ag": 3.01, "Mg–In": 3.01}, "neighbours": {"Mg": "4 Ag at 3.01 Å, 4 In at 3.01 Å and 4 Mg at 3.17 Å [cuboctahedron]", "Ag": "8 Mg at 3.01 Å and 4 In at 3.17 Å [cuboctahedron]", "In": "8 Mg at 3.01 Å and 4 Ag at 3.17 Å [cuboctahedron]"}, "lowest_mixture_of_other_formulas": [{"formula": "MgIn", "space_group": "P4/mmm", "share_of_atoms": 0.5, "formation_energy_eV_per_atom": -0.136, "structure_is_from": "the Materials Project"}, {"formula": "MgAg", "space_group": "Pm-3m", "share_of_atoms": 0.5, "formation_energy_eV_per_atom": -0.212, "structure_is_by_analogy": true}], "energy_above_that_mixture_meV_per_atom": 36}, "structure": {"cell": {"a": 4.49, "c": 8.022}, "sites": [["Mg", "4d", 0, 0.5, 0.25], ["Ag", "2a", 0, 0, 0], ["In", "2b", 0, 0, 0.5]], "relaxed_in": "r²SCAN", "before_relaxation": {"source": "a calculated one from the Alexandria database", "space_group": "I4/mmm", "cell": {"a": 4.503, "c": 8.187}, "sites": [["Mg", "4d", 0, 0.5, 0.25], ["Ag", "2a", 0, 0, 0], ["In", "2b", 0, 0, 0.5]]}}, "notes_on_the_results": {"notes": ["Another structure of this formula, one from Alexandria in space group P4/mmm, lies 20 meV per atom below the crystal. That structure has a formation energy of −0.157 eV per atom and 20.2 Å³ per atom, and is listed with 4 atoms in its primitive cell. On its own mesh of k-points, that structure's gap is zero in r²SCAN.", "No moments survive from a start with parallel spins."]}, "run_times": {"relaxation_and_ground_state": ["The learned potential PET-MAD, first guess at the structure, which DFT may not use (4 atoms): 12 s on 4 vCPUs (Intel Xeon).", "r²SCAN single point, 3 runs (4 atoms): from 7 s (432 k-points, light settings) to 12 s (432 k-points, spin-polarised, light settings) on 4 vCPUs (Intel Xeon), summing to 29 s.", "r²SCAN relaxation (4 atoms, 432 k-points, 8 steps): 21 s on 4 vCPUs (Intel Xeon).", "r²SCAN relaxation (4 atoms, 2,400 k-points, 7 steps): 13 s on 16 vCPUs (Intel Xeon).", "r²SCAN single point with band energies (4 atoms, 600 k-points, bands at 307 k-points): 12 s on 4 vCPUs (Intel Xeon).", "Together these used 8.4 vCPU-minutes."]}}